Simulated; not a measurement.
{"formula": "Sr2Rh3Ge", "space_group": "R-3m", "property": "plasma frequency and Fermi velocity", "method": {"name": "r²SCAN", "program": "The DFT code and BoltzTraP2 26.3.1", "known_error": "In our tests on 28 metals, its plasma frequencies missed the measured ones by 13% in the median and were mostly too high, most of all in the magnets Fe and FeSn, at 1.7 and 2.6 times the measured."}, "notes": ["BoltzTraP2 interpolated the bands from 231 irreducible k-points. The sums over the Fermi surface are at 300 K, without spin–orbit coupling. The plasma frequency is Drude's, unscreened. All electrons are taken to have one mean free path λ, which isn't calculated. Correlations that make electrons heavier are left out."], "values": {"plasma_frequency_eV": 4.04, "rms_fermi_velocity_1e5_m_per_s": 4.86, "resistivity_times_mean_free_path_1e-16_ohm_m2": 16.5, "lowest_plasma_frequency_eV": 3.77, "highest_plasma_frequency_eV": 4.53, "resistivity_times_mean_free_path_along_best_axis_1e-16_ohm_m2": 13.3, "resistivity_times_mean_free_path_along_worst_axis_1e-16_ohm_m2": 18.7}, "structure": {"cell": {"a": 5.68, "c": 12.229}, "sites": [["Sr", "6c", 0, 0, 0.3725], ["Rh", "9d", 0.5, 0, 0.5], ["Ge", "3a", 0, 0, 0]], "relaxed_in": "r²SCAN", "starting_structure": "a calculated one from the Alexandria database"}, "ground_state": {"method": "r²SCAN", "program": "dft", "energy_above_hull_meV_per_atom": 9, "magnetic_order": "none"}, "notes_on_the_results": {"notes": ["The plasma frequency is 3.77 eV in the ab plane and 4.53 along c, with a root mean square of 4.04. On their own k-mesh, these sums have 0.50 states per eV and atom at the Fermi level.", "The resistivity times λ is 18.7 × 10⁻¹⁶ Ω m² in the ab plane and 13.3 along c, with a harmonic mean of 16.5."]}, "run_times": {"this_property": ["r²SCAN single point with band energies, 2 runs (6 atoms, 500 k-points): 13 s (bands at 77 k-points) and 26 s (bands at 231 k-points) on 4 vCPUs (AMD EPYC).", "r²SCAN single point with band energies (6 atoms, 500 k-points, bands at 320 k-points): 9 s on 16 vCPUs (AMD EPYC).", "BoltzTraP2, band interpolation and Boltzmann transport, 2 runs (6 atoms, 3 bands): 5 s (77 irreducible k-points) and 5 s (231 irreducible k-points) on 4 vCPUs (AMD EPYC).", "Together these used 5.7 vCPU-minutes."]}}